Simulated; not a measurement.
{"formula": "TmH3", "space_group": "P-3c1", "property": "relaxed structure and formation energy", "method": {"name": "r²SCAN", "program": "our DFT code", "known_error": "On compounds of trivalent lanthanides with 4f in the core in our tests, it missed measured volumes by 1.5% and five formation enthalpies by 0.1 eV per atom on average. Its competing phases and elements may have used one too. Put on one zero, their energies agreed within 0.13 meV per atom in nine of ten, but about one magnetic run in fifty ended in another state."}, "notes": ["A learned potential took the relaxation's first steps, and DFT finished it. No distortion of lower symmetry was looked for, except any that an order of spins or orbitals brings, so the crystal may be unstable against one.", "The hull is built from a list of measured and predicted phases of these elements, in the same method. Most of those were relaxed by a learned potential and then loosely by DFT, which in a few left the potential's cell as it was.", "The formation energy leaves out zero-point energy, which matters with so much hydrogen.", "A label such as H1 counts that element's sites, in the structure's order.", "Tm is calculated as trivalent, with its 4f electrons held in the core, so their moment and levels are left out. Its PAW file is pslibrary's, regenerated with an added f projector that was set by agreement with VASP."], "caution": "Some of these results are doubtful; see the notes after them.", "structure": {"cell": {"a": 6.173, "c": 6.453}, "sites": [["Tm", "6f", 0.3376, 0, 0.25], ["H", "2a", 0, 0, 0.25], ["H", "4d", "1/3", "2/3", 0.1878], ["H", "12g", 0.0326, 0.3532, 0.9097]], "relaxed_in": "r²SCAN", "before_relaxation": {"source": "a calculated one from the Materials Project", "space_group": "P-3c1", "cell": {"a": 6.172, "c": 6.45}, "sites": [["Tm", "6f", 0.3374, 0, 0.25], ["H", "2a", 0, 0, 0.25], ["H", "4d", "1/3", "2/3", 0.1879], ["H", "12g", 0.0326, 0.3528, 0.91]]}}, "values": {"formation_energy_eV_per_atom": -0.723, "energy_above_hull_meV_per_atom": 0, "band_gap_eV": 0.0, "states_at_fermi_level_per_eV_per_atom": 0.007, "unenhanced_sommerfeld_coefficient_mJ_per_K2_per_mol_of_atoms": 0.016, "density_g_per_cm3": 8.05, "volume_Å3_per_atom": 8.87, "magnetic_order_without_4f_moments": "none", "dimensions_of_bonding": 3, "is_polar": false, "nearest_neighbours_Å": {"Tm–H": 2.08, "H–H": 2.09}, "neighbours": {"Tm": "11 H at 2.08 to 2.46 Å and 6 Tm (4 at 3.54 and 2 at 3.61 Å)", "H1": "3 Tm at 2.08 Å", "H2": "3 Tm at 2.08 Å", "H3": "1 H at 2.09 Å and 4 Tm at 2.19 to 2.46 Å"}, "lowest_mixture_of_other_formulas": [{"formula": "Tm2H5", "space_group": "I4_1/amd", "share_of_atoms": 0.875, "formation_energy_eV_per_atom": -0.733, "structure_is_by_analogy": true}, {"formula": "H2", "share_of_atoms": 0.125}], "energy_above_that_mixture_meV_per_atom": -82}, "measured": ["Measured on TmH3 (hexagonal, P-3c1): density 7.84 g/cm³."], "notes_on_the_results": {"notes": ["The states at the Fermi level are averaged over about 0.1 eV. The mesh of k-points doesn't resolve so few, so they and the Sommerfeld coefficient are only rough.", "The formation energy is relative to hcp Tm (with weak ferromagnetic 5d moments in r²SCAN; another order or stacking of that metal may lie slightly lower) and H₂ molecules.", "Another structure of this formula, one built by analogy with a form of YH₃, in space group P6_3cm, is level with the crystal, and has nearly the same volume.", "The relaxed crystal is itself among the listed phases, one from the Materials Project, and the Materials Project or the COD lists a sample in its space group.", "Formation energies here have false steps from one lanthanide to the next. The energy above the hull mostly cancels these steps. These calculations overstate the lanthanides' contraction. In our r²SCAN tests against measured cells, insulators' volumes were typically 2% too large with Pr or Nd and 1 to 2% too small with Dy to Tm, against 0.5% too large with Y, La or Lu.", "No moments survive from a start with parallel spins.", "Any gap is under 0.05 eV, as the valence and conduction bands touch or nearly do. They are at most 0.01 eV apart.", "Its bands, in r²SCAN, touch or overlap only slightly, and that functional can close a real gap."]}, "run_times": {"relaxation_and_ground_state": ["The learned potential PET-OMat, first guess at the structure, which DFT may not use (24 atoms): 9 s on 4 vCPUs (AMD EPYC).", "Our DFT code, r²SCAN single point, 5 runs (24 atoms): from 6 s (4×4×4 k-mesh, spin-polarised, light settings) to 13 s (6×6×6 k-mesh) on 4 vCPUs (AMD EPYC), summing to 47 s.", "Our DFT code, r²SCAN relaxation (24 atoms, 5×5×5 k-mesh, 6 steps): 7 s on 16 vCPUs (AMD EPYC).", "Our DFT code, r²SCAN single point with band energies, 2 runs (24 atoms, 5×5×5 k-mesh): 6 s (bands at 100 k-points) and 9 s (bands at 395 k-points) on 16 vCPUs (AMD EPYC).", "Our DFT code, r²SCAN single point with band energies, 2 runs (24 atoms, 5×5×5 k-mesh, bands at 8 k-points): 9 to 11 s each on 4 vCPUs (AMD EPYC).", "Together these used 11 vCPU-minutes."]}}